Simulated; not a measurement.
{"formula": "SrMgZnGe2", "space_group": "I-4m2", "property": "surface energy and work function", "of": {"face": "(0 0 1)", "termination": "half a plane of Sr, with Ge at 1.28 Å beneath it as cut"}, "method": {"name": "r²SCAN on a slab", "program": "dft", "known_error": "In our r²SCAN tests, work functions were 0.2 eV too low on average and up to 0.7 (37 faces of 16 crystals), and five elements' mean surface energies within 21% of measurement; compounds' are untested."}, "notes": ["The surface stress is rough: in our test on one face of a metal, it went from 0.8 to 1.9 N/m with the mesh and the thickness.", "The cut leaves half of one plane on each side, and a face that ends in a whole plane can have very different values.", "The cut breaks 20.5 Sr–Ge (3.38 Å), 10.2 Sr–Mg (3.55 Å), 10.2 Sr–Zn (3.55 Å) and 5.1 Ge–Ge (2.56 Å) bonds per nm², for the two new faces together.", "The slab is bare and stoichiometric. A learned potential (PET-OMat) chose its cut and starting positions, from which r²SCAN relaxed it. A reconstruction may have been missed, and no other thickness was tried."], "values": {"surface_energy_J_per_m2": 0.78, "work_function_eV": 2.56, "tensile_surface_stress_averaged_over_directions_N_per_m": 1.8, "outer_atoms_move_out_from_slab_middle_A": {"Sr": -0.19}}, "structure": {"cell": {"a": 4.418, "c": 11.109}, "sites": [["Sr", "2a", 0, 0, 0], ["Mg", "2c", 0, 0.5, 0.25], ["Zn", "2d", 0, 0.5, 0.75], ["Ge", "4e", 0, 0, 0.3846]], "relaxed_in": "r²SCAN", "starting_structure": "a calculated one from the Alexandria database", "slab": {"atoms": 30, "thickness_A": 16.7, "surface_cell": {"a": 6.25, "b": 6.25, "gamma": 90.0}}}, "ground_state": {"method": "r²SCAN", "program": "dft", "energy_above_hull_meV_per_atom": 16, "magnetic_order": "none"}, "run_times": {"this_property": ["The learned potential PET-OMat, first guess at the structure, which DFT may not use (5 atoms): 9 s on 4 vCPUs (Intel Xeon).", "The learned potential PET-OMat, screening and relaxations of candidate slabs, 3 runs (at most 112 atoms): from 36 s (1 face) to 2.9 min (12 faces) on 16 vCPUs, summing to 4.1 min.", "r²SCAN relaxation in a fixed cell, 4 runs (cell with vacuum): from 32 s (20 atoms, 81 k-points, 6 steps) to 2.0 min (30 atoms, 45 k-points, 6 steps) on 16 vCPUs, summing to 4.8 min.", "r²SCAN single point, 6 runs: from 29 s (20 atoms, 169 k-points, cell with vacuum) to 84 s (30 atoms, 91 k-points, cell with vacuum) on 16 vCPUs, summing to 5.7 min.", "r²SCAN single point, 2 runs (5 atoms): 1.9 min (2,093 k-points) and 1.9 min (2,704 k-points) on 4 vCPUs (Intel Xeon).", "Together these used 4.1 vCPU-hours.", "These runs were for 4 cuts of its faces together."]}}